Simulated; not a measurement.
{"formula": "Ba3Au2Al4", "space_group": "C2/m", "property": "plasma frequency and Fermi velocity", "method": {"name": "r²SCAN", "program": "The DFT code and BoltzTraP2 26.3.1", "known_error": "In our tests on 28 metals, its plasma frequencies missed the measured ones by 13% in the median and were mostly too high, most of all in the magnets Fe and FeSn, at 1.7 and 2.6 times the measured."}, "notes": ["BoltzTraP2 interpolated the bands from 1691 irreducible k-points. The sums over the Fermi surface are at 300 K, without spin–orbit coupling. The plasma frequency is Drude's, unscreened. All electrons are taken to have one mean free path λ, which isn't calculated. Correlations that make electrons heavier are left out."], "structure": {"cell": {"a": 12.588, "b": 4.492, "c": 9.689, "beta": 108.82}, "sites": [["Ba", "2a", 0, 0, 0], ["Ba", "4i", 0.4128, 0, 0.3147], ["Au", "4i", 0.3125, 0, 0.696], ["Al", "4i", 0.1693, 0, 0.4306], ["Al", "4i", 0.2687, 0, 0.9361]], "relaxed_in": "r²SCAN", "starting_structure": "a calculated one from the Alexandria database"}, "values": {"plasma_frequency_eV": 2.76, "rms_fermi_velocity_1e5_m_per_s": 3.67, "resistivity_times_mean_free_path_1e-16_ohm_m2": 26.4, "lowest_plasma_frequency_eV": 1.82, "highest_plasma_frequency_eV": 3.68, "resistivity_times_mean_free_path_along_best_axis_1e-16_ohm_m2": 16.2, "resistivity_times_mean_free_path_along_worst_axis_1e-16_ohm_m2": 50.5}, "ground_state": {"method": "r²SCAN", "program": "dft", "energy_above_hull_meV_per_atom": 80, "magnetic_order": "none"}, "notes_on_the_results": {"notes": ["The plasma frequency is 3.68 eV along b, 2.43 at 17° from c and 1.82 at 17° from the normal to the bc plane, with a root mean square of 2.76. On their own k-mesh, these sums have 0.62 states per eV and atom at the Fermi level.", "The resistivity times λ is 16.2 × 10⁻¹⁶ Ω m² along b, 31.1 at 16° from [10−1] and 50.5 along [101], with a harmonic mean of 26.4."]}, "run_times": {"this_property": ["r²SCAN single point with band energies, 7 runs (9 atoms, 200 k-points): from 11 s (bands at 216 k-points) to 39 s (bands at 1,691 k-points) on 16 vCPUs (AMD EPYC), summing to 2.2 min.", "BoltzTraP2, band interpolation and Boltzmann transport, 4 runs (9 atoms, 7 bands): from 4 s (82 irreducible k-points) to 17 s (1,691 irreducible k-points) on 4 vCPUs (AMD EPYC), summing to 31 s.", "Together these used 38 vCPU-minutes."]}}